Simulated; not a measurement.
{"formula": "Ba2Pd3Ga4Sn", "space_group": "P-4m2", "property": "Mössbauer parameters", "of": {"nucleus": "119Sn"}, "method": {"name": "r²SCAN", "program": "dft", "known_error": "In our tests its isomer shifts missed 27 measured ones by 0.12 mm/s on average, and its splittings were typically a quarter off, and too large for tin(II)."}, "notes": ["The parameters are for atoms at rest. Velocities are for the γ ray of 23.87 keV. The splitting has the sign of eQVzz, for the excited level's tabulated quadrupole moment Q of −132 mb (Stone, IAEA, INDC(NDS)-0833, 2021).", "The isomer shift is against CaSnO₃ or SnO₂, from the density at the nucleus by a straight line that is fitted to the measured shifts of 27 sites. How well it ranks similar crystals hasn't been tested.", "Spin–orbit coupling is left out, which can move the gradients at and beside Sn. In our tests it moved some heavy elements' by next to nothing, and Bi's in Bi₂Se₃ by over half."], "structure": {"cell": {"a": 4.507, "c": 10.958}, "sites": [["Ba", "2g", 0, 0.5, 0.2574], ["Pd", "1a", 0, 0, 0], ["Pd", "2g", 0, 0.5, 0.6161], ["Ga", "1c", 0.5, 0.5, 0.5], ["Ga", "1d", 0, 0, 0.5], ["Ga", "2g", 0, 0.5, 0.8563], ["Sn", "1b", 0.5, 0.5, 0]], "relaxed_in": "r²SCAN", "starting_structure": "a calculated one from the Alexandria database"}, "values": {"sites": {"Sn": {"isomer_shift_mm_per_s": 1.96, "quadrupole_splitting_mm_per_s": 1.04, "Vzz_1e21_V_per_m2": -12.5, "asymmetry": 0, "Vzz_axis": "along c"}}}, "ground_state": {"method": "r²SCAN", "program": "dft", "energy_above_hull_meV_per_atom": 74, "magnetic_order": "none"}, "notes_on_the_results": {"notes": ["By Löwdin's projections, Sn's valence shell holds 1.22 s and 2.61 p electrons, of which the p orbital along the axis of Vzz holds 0.93 electrons, and the two across it 0.84 each on average. These counts move charge from anions to cations, so they compare only between sites with like neighbours, and to about 0.03 electron. In our tests an imbalance of under 0.2 electron followed the gradient poorly. In a few test crystals an s electron was worth about +3.6 mm/s of shift, and a p electron −0.4."]}, "run_times": {"this_property": ["r²SCAN single point with electric field gradients (10 atoms, 1,690 k-points): 25 s on 16 vCPUs (AMD EPYC).", "r²SCAN single point with electric field gradients (10 atoms, 784 k-points): 49 s on 4 vCPUs (AMD EPYC).", "r²SCAN single point (10 atoms, 384 k-points): 41 s on 4 vCPUs (AMD EPYC).", "Together these used 13 vCPU-minutes."]}}